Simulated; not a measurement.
{"material": "amorphous SiO₂/largely crystalline HfO₂ with an oxide layer of 50% Al and 50% Ta, at 10.9×10¹⁴ cations/cm²", "family": "thinner and thicker dipole layers between amorphous silica and largely crystalline hafnia", "design": {"dopant": "Ta", "codopant": "Al", "share": 50, "cations": 12}, "added_cations_1e14_per_cm2": {"Al": 5.44, "Ta": 5.44}, "method": "Learned potentials made this structure. NEP89 quenched the two films, and PET-MAD relaxed them, and then, with every mass set to 25 u, melted the middle of the stack at 5000 K, held it at 3200 K for 4.5 ps, cooled it to 1400 K in 9 ps and then to 100 K, and relaxed it. r²SCAN at 500 eV (PAW, Γ point, dipole correction) then relaxed it for up to 12 steps, towards 0.12 eV/Å. Atoms tagged 0 stayed where the potentials put them, and those tagged 2 moved as one body. The undoped stacks' and crystalline oxides' values were calculated beforehand in the DFT code, with the same PAW files. A threshold shift is the vacuum step of a blank, which is the same stack with a layer of HfO₂, less this stack's. The blank's layer has as many cations as this one. What HSE06 adds to the blank is taken from a blank with eight. No cell was tested for whether bonds still join the silica to the hafnia.", "check_against_measurements": "At this dose the method failed its check. With La, Al and Y, mean shifts from the blank were 0.37 V off, where predicting no shift gives 0.29, though the three came out in the measured order. From the stack with no layer, which wasn't the check's zero, they were 0.20 V off. The measured values were interpolated or scaled from other doses, and the other elements and quantities are unchecked at this one. Measured with Al alone, in other stacks: +40 mV for each 10¹⁴/cm² (Suarez-Segovia et al., IEEE Electron Device Letters), and +0.12 V for 0.56 nm of its oxide (Zheng et al., IEEE Transactions on Electron Devices, 2022). Measured with Ta alone, in other stacks: about +0.1 V from a cap of unknown dose (Sato et al., VLSI Symposium 2008).", "limits": "There is no silicon channel, gate metal or fixed charge, and the layer was put at the interface by hand. The potentials have no explicit long-range electrostatics. PET-MAD's energies favour large dipoles more than r²SCAN's do, so it probably exaggerates differences between layers. The slab's free faces can set its gap. The melt's height is fixed by an assumed volume for each oxide, which the added thickness mostly repeats.", "note": "This is one small glass. Its step scatters from glass to glass by 0.6 to 1.2 V, depending on the layer, so only the mean of many is a prediction. A state's shares are as the DFT code divides it among the atoms, and another division would give other shares.", "zero_of_the_shifts": "The blank only adds HfO₂ to HfO₂, which should shift nothing, yet its vacuum step lies 0.41 ± 0.05 V from that of the stack with no layer, for an unknown cause. So the zero of these shifts is unsure by about that much, and those from the blank were mostly more negative than the measured ones.", "threshold_shift_of_all_cells_V": {"mean": 0.024, "standard_error": 0.073, "cells": 128, "mean_from_the_stack_with_no_layer": 0.434}, "r2SCAN": {"vacuum_step_hafnia_less_silica_eV": -2.303, "slab_gap_eV": 3.534, "highest_filled_state_shares": {"Si": 0.03, "O": 0.96, "Hf": 0.0, "Ta": 0.0, "Al": 0.01}, "lowest_empty_state_shares": {"Si": 0.01, "O": 0.36, "Hf": 0.06, "Ta": 0.57, "Al": 0.01}, "threshold_shift_V": 0.788, "largest_force_left_eV_per_angstrom": 0.112, "dopants": {"Al": {"effective_coordination_number": 3.92, "oxygen_bond_angstrom": 1.775, "share_of_its_oxygens_on_Si": 0.37, "share_of_its_oxygens_on_Hf": 0.26}, "Ta": {"effective_coordination_number": 5.41, "oxygen_bond_angstrom": 1.969, "share_of_its_oxygens_on_Si": 0.15, "share_of_its_oxygens_on_Hf": 0.54}}, "Si_O_Si_bridges": 42, "oxygens_on_one_Si": 12, "O_O_bonds": 0}, "structure_from_the_learned_potentials": {"cell_angstrom": [10.5, 10.5, 31.0], "elements": "Si Si O O O Si O Si Si O O Si O O Si O O O O O O Si O O Si Si Si Si O O O Si O O O O Si O Si O O O O O Si O O O Si O O Si O Si O O Si O O O Si O Si O O O O O Si O Si O Hf O Hf O O O O O O O O O Hf Hf Hf Hf O O O O O O O Hf Hf Hf O O O O O Hf Hf O O O O Hf O Hf O O O Hf O Hf Hf O Hf O O Hf O O O O Hf Hf Hf O Hf O O O O O Hf O Hf O O O Ta O O O Al O Al Ta O Ta Al Ta O O O Al O Al O Ta O O O O O Ta O O O O O O O O O Al", "tags": "110100111011100001001011010000100110001000000011011111000101111100111011111111111121212121222112112221222221222212122122121212212121112121111222111111111111111111111111111111111111", "positions_angstrom": [[9.2, 6.507, 12.311], [5.78, 7.565, 9.82], [6.332, 1.3, 5.492], [3.722, 4.11, 12.484], [5.314, 8.679, 8.699], [4.929, 1.329, 6.345], [4.978, 1.576, 12.299], [8.046, 3.958, 10.896], [1.141, 0.71, 12.757], [9.841, 3.925, 7.219], [6.654, 3.781, 11.668], [8.942, 10.274, 13.396], [1.055, 3.653, 11.765], [1.359, 10.039, 5.738], [8.41, 9.022, 7.686], [3.289, 8.158, 5.918], [5.456, 6.79, 6.715], [8.786, 5.315, 11.34], [3.045, 9.826, 7.931], [9.927, 9.384, 7.257], [4.533, 6.666, 10.312], [8.284, 3.799, 7.68], [3.099, 2.424, 10.686], [4.44, 6.426, 13.744], [10.483, 0.13, 6.383], [0.634, 5.801, 14.641], [7.74, 1.018, 6.266], [6.879, 6.454, 7.409], [4.402, 2.863, 6.425], [0.426, 1.409, 7.254], [0.551, 1.192, 11.326], [3.821, 6.833, 6.698], [3.861, 0.31, 5.655], [10.098, 4.885, 15.45], [0.032, 6.206, 13.16], [8.003, 7.577, 7.081], [0.567, 2.962, 7.645], [3.082, 6.84, 8.176], [0.153, 2.663, 10.821], [7.867, 2.301, 7.252], [8.279, 9.181, 9.278], [9.19, 0.723, 5.512], [6.716, 6.516, 9.029], [3.444, 5.372, 6.071], [4.472, 10.071, 8.704], [1.948, 3.514, 7.07], [8.46, 1.154, 14.091], [4.202, 0.036, 10.228], [2.856, 9.693, 6.301], [7.948, 6.761, 13.325], [9.101, 2.767, 11.228], [3.518, 5.819, 9.367], [6.627, 8.233, 11.011], [1.02, 1.372, 15.654], [8.104, 3.951, 9.272], [0.556, 2.949, 9.263], [3.469, 4.04, 7.021], [1.19, 1.731, 14.076], [7.447, 10.14, 7.048], [0.775, 7.221, 15.449], [7.486, 7.906, 14.345], [2.667, 0.316, 12.382], [2.596, 3.851, 11.32], [0.056, 10.1, 13.21], [3.98, 4.497, 8.526], [5.157, 0.792, 7.879], [2.468, 5.176, 10.392], [8.219, 10.081, 11.937], [3.758, 1.072, 11.401], [7.414, 4.981, 6.984], [8.143, 8.854, 10.872], [9.302, 7.817, 11.342], [9.381, 4.008, 20.212], [7.988, 7.781, 19.594], [7.607, 1.29, 21.372], [7.78, 5.108, 19.824], [9.378, 2.668, 21.861], [6.049, 5.327, 21.525], [7.446, 9.102, 17.223], [9.352, 3.596, 18.04], [5.06, 7.75, 17.114], [5.74, 5.958, 18.698], [2.391, 9.566, 25.5], [5.829, 7.836, 21.797], [2.389, 2.881, 23.974], [2.247, 3.842, 20.006], [5.889, 8.13, 23.98], [9.554, 9.186, 20.094], [4.139, 6.727, 23.494], [5.966, 2.621, 21.68], [9.391, 9.562, 25.505], [7.639, 9.249, 23.687], [2.389, 1.505, 25.447], [2.293, 7.816, 21.803], [3.724, 9.982, 20.794], [4.141, 0.216, 25.072], [4.202, 6.032, 21.54], [1.772, 8.611, 16.294], [2.39, 6.756, 25.45], [0.64, 9.249, 23.684], [0.642, 6.728, 23.493], [10.146, 10.444, 18.399], [0.639, 3.999, 23.682], [5.89, 2.882, 23.974], [7.641, 0.215, 25.073], [2.387, 4.314, 25.501], [7.638, 6.729, 23.494], [0.584, 5.002, 19.868], [4.138, 1.478, 23.49], [7.64, 5.465, 25.073], [0.642, 1.477, 23.489], [9.39, 2.881, 23.974], [9.37, 5.422, 21.723], [5.891, 4.31, 25.503], [7.947, 0.215, 19.449], [4.139, 5.465, 25.075], [7.641, 1.477, 23.49], [7.675, 6.55, 21.328], [0.64, 5.465, 25.072], [9.39, 6.752, 25.447], [0.529, 1.249, 21.447], [4.14, 4.0, 23.686], [2.342, 2.373, 21.77], [9.39, 8.131, 23.978], [9.288, 0.111, 21.562], [4.143, 9.252, 23.683], [9.39, 1.501, 25.443], [5.24, 1.267, 19.224], [2.391, 8.132, 23.977], [2.372, 8.676, 19.861], [0.641, 0.216, 25.07], [2.716, 9.996, 18.108], [4.285, 1.476, 21.152], [0.177, 2.288, 19.713], [5.889, 9.559, 25.508], [2.334, 1.872, 16.553], [9.39, 4.312, 25.501], [5.998, 0.127, 21.594], [6.12, 3.94, 19.614], [7.84, 2.564, 19.734], [0.638, 6.474, 21.396], [5.891, 1.5, 25.442], [7.64, 4.0, 23.684], [5.887, 6.751, 25.449], [3.913, 6.255, 17.954], [0.938, 10.291, 15.84], [5.054, 0.465, 16.831], [4.225, 4.064, 20.437], [5.331, 9.207, 20.844], [3.824, 7.096, 19.863], [8.938, 4.655, 16.675], [6.997, 7.335, 17.863], [7.755, 1.286, 17.075], [4.914, 7.568, 15.089], [8.397, 2.042, 15.548], [3.53, 1.104, 17.835], [2.441, 7.504, 17.881], [10.079, 1.918, 16.298], [8.286, 6.102, 17.427], [3.726, 4.884, 14.16], [6.046, 8.647, 14.023], [5.848, 4.063, 16.052], [2.32, 5.198, 21.611], [9.263, 1.572, 18.337], [2.065, 5.075, 14.539], [9.391, 7.95, 21.813], [5.668, 3.514, 17.709], [2.912, 1.95, 19.424], [5.782, 9.084, 19.153], [6.461, 10.496, 18.058], [7.645, 3.674, 15.778], [8.598, 9.053, 14.434], [1.042, 10.075, 20.591], [4.566, 5.504, 16.138], [5.162, 3.703, 14.434], [6.908, 7.074, 15.646], [2.887, 4.745, 18.304], [3.378, 8.642, 15.22], [0.521, 7.752, 19.765], [5.359, 3.212, 12.672]]}, "structure_after_r2SCAN": {"cell_angstrom": [10.5, 10.5, 31.0], "elements": "Si Si O O O Si O Si Si O O Si O O Si O O O O O O Si O O Si Si Si Si O O O Si O O O O Si O Si O O O O O Si O O O Si O O Si O Si O O Si O O O Si O Si O O O O O Si O Si O Hf O Hf O O O O O O O O O Hf Hf Hf Hf O O O O O O O Hf Hf Hf O O O O O Hf Hf O O O O Hf O Hf O O O Hf O Hf Hf O Hf O O Hf O O O O Hf Hf Hf O Hf O O O O O Hf O Hf O O O Ta O O O Al O Al Ta O Ta Al Ta O O O Al O Al O Ta O O O O O Ta O O O O O O O O O Al", "tags": "110100111011100001001011010000100110001000000011011111000101111100111011111111111121212121222112112221222221222212122122121212212121112121111222111111111111111111111111111111111111", "positions_angstrom": [[9.345, 6.47, 12.194], [5.779, 7.563, 9.815], [6.332, 1.3, 5.492], [3.767, 4.044, 12.432], [5.314, 8.679, 8.699], [4.929, 1.329, 6.345], [5.046, 1.528, 12.261], [8.095, 3.915, 10.881], [1.193, 0.675, 12.651], [9.841, 3.925, 7.219], [6.704, 3.771, 11.654], [9.031, 10.258, 13.312], [1.096, 3.578, 11.754], [1.359, 10.039, 5.738], [8.41, 9.022, 7.686], [3.289, 8.158, 5.918], [5.456, 6.79, 6.715], [8.893, 5.243, 11.302], [3.045, 9.826, 7.931], [9.927, 9.384, 7.257], [4.531, 6.664, 10.312], [8.284, 3.799, 7.68], [3.147, 2.384, 10.645], [4.559, 6.364, 13.529], [10.483, 0.13, 6.383], [0.741, 5.81, 14.471], [7.74, 1.018, 6.266], [6.879, 6.454, 7.409], [4.402, 2.863, 6.425], [0.426, 1.409, 7.254], [0.598, 1.133, 11.223], [3.821, 6.833, 6.698], [3.861, 0.31, 5.655], [10.177, 4.886, 15.235], [0.231, 6.199, 12.962], [8.003, 7.577, 7.081], [0.567, 2.962, 7.645], [3.082, 6.84, 8.176], [0.172, 2.623, 10.797], [7.867, 2.301, 7.252], [8.279, 9.181, 9.278], [9.19, 0.723, 5.512], [6.716, 6.516, 9.029], [3.444, 5.372, 6.071], [4.472, 10.071, 8.704], [1.948, 3.514, 7.07], [8.564, 1.168, 13.944], [4.233, -0.008, 10.232], [2.856, 9.693, 6.301], [8.153, 6.73, 13.272], [9.123, 2.702, 11.218], [3.517, 5.82, 9.364], [6.661, 8.187, 11.01], [1.091, 1.414, 15.488], [8.104, 3.951, 9.272], [0.556, 2.949, 9.263], [3.469, 4.04, 7.021], [1.213, 1.761, 13.914], [7.447, 10.14, 7.048], [0.806, 7.242, 15.267], [7.618, 7.892, 14.22], [2.725, 0.288, 12.347], [2.623, 3.804, 11.281], [0.138, 10.048, 13.124], [3.98, 4.497, 8.526], [5.157, 0.792, 7.879], [2.476, 5.149, 10.388], [8.284, 10.03, 11.886], [3.812, 1.047, 11.374], [7.414, 4.981, 6.984], [8.17, 8.803, 10.836], [9.364, 7.772, 11.225], [9.48, 4.066, 19.962], [8.092, 7.85, 19.364], [7.697, 1.328, 21.103], [7.882, 5.17, 19.591], [9.467, 2.712, 21.605], [6.148, 5.383, 21.292], [7.525, 9.159, 16.955], [9.446, 3.666, 17.822], [5.123, 7.793, 16.865], [5.845, 6.024, 18.466], [2.475, 9.602, 25.234], [5.921, 7.884, 21.537], [2.473, 2.918, 23.709], [2.362, 3.916, 19.735], [5.973, 8.167, 23.714], [9.652, 9.235, 19.832], [4.223, 6.763, 23.228], [6.023, 2.661, 21.376], [9.475, 9.598, 25.239], [7.723, 9.285, 23.422], [2.473, 1.542, 25.181], [2.396, 7.854, 21.541], [3.837, 9.996, 20.554], [4.225, 0.252, 24.806], [4.282, 6.091, 21.278], [1.858, 8.627, 16.037], [2.474, 6.792, 25.184], [0.724, 9.285, 23.418], [0.726, 6.764, 23.227], [10.244, 10.496, 18.175], [0.723, 4.035, 23.416], [5.974, 2.918, 23.709], [7.725, 0.251, 24.807], [2.471, 4.35, 25.235], [7.722, 6.765, 23.228], [0.684, 5.049, 19.617], [4.222, 1.514, 23.225], [7.724, 5.502, 24.807], [0.726, 1.513, 23.223], [9.474, 2.918, 23.708], [9.473, 5.475, 21.472], [5.975, 4.346, 25.238], [8.026, 0.272, 19.181], [4.223, 5.502, 24.81], [7.725, 1.514, 23.224], [7.777, 6.61, 21.069], [0.724, 5.501, 24.806], [9.474, 6.788, 25.182], [0.621, 1.297, 21.185], [4.224, 4.036, 23.421], [2.434, 2.409, 21.513], [9.474, 8.168, 23.713], [9.378, 0.163, 21.287], [4.227, 9.288, 23.417], [9.474, 1.538, 25.177], [5.315, 1.23, 18.974], [2.475, 8.168, 23.712], [2.463, 8.737, 19.596], [0.725, 0.252, 24.805], [2.825, 10.07, 17.88], [4.356, 1.464, 20.905], [0.267, 2.325, 19.46], [5.973, 9.596, 25.243], [2.391, 1.96, 16.358], [9.474, 4.348, 25.236], [6.109, 0.149, 21.339], [6.223, 4.019, 19.437], [7.929, 2.62, 19.491], [0.732, 6.522, 21.133], [5.975, 1.536, 25.176], [7.724, 4.036, 23.419], [5.971, 6.787, 25.184], [4.012, 6.311, 17.728], [1.044, 10.337, 15.682], [5.139, 0.529, 16.556], [4.31, 4.22, 20.17], [5.453, 9.241, 20.557], [3.925, 7.162, 19.602], [9.028, 4.736, 16.478], [7.082, 7.403, 17.618], [7.824, 1.361, 16.853], [4.998, 7.553, 14.836], [8.48, 2.124, 15.344], [3.639, 1.173, 17.58], [2.543, 7.56, 17.624], [10.147, 1.954, 16.122], [8.431, 6.199, 17.238], [3.828, 4.864, 14.074], [6.187, 8.597, 13.807], [5.944, 4.088, 15.903], [2.402, 5.244, 21.375], [9.357, 1.623, 18.102], [2.182, 5.107, 14.476], [9.495, 8.0, 21.56], [5.732, 3.541, 17.547], [3.055, 2.032, 19.191], [5.89, 9.099, 18.871], [6.545, 10.558, 17.788], [7.728, 3.748, 15.601], [8.686, 9.066, 14.382], [1.156, 10.122, 20.36], [4.679, 5.532, 15.924], [5.222, 3.642, 14.35], [6.982, 7.056, 15.49], [2.954, 4.804, 18.018], [3.435, 8.596, 14.934], [0.623, 7.803, 19.501], [5.402, 3.167, 12.603]]}, "run_times": ["melt and quench of 2 cells with the learned potential PET-MAD, 64 runs (180 atoms): 3,320 to 6,117 s each on 4 vCPUs (AMD EPYC, Intel Xeon).", "r²SCAN relaxation, 128 runs (180 atoms): 128 to 906 s each on 16 vCPUs (AMD EPYC, Intel Xeon).", "HSE06 single point, 4 runs (180 atoms): 454 to 671 s each on 16 vCPUs (AMD EPYC)."]}